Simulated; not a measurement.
{"formula": "Cu2ZrGa", "space_group": "Fm-3m", "property": "plasma frequency and Fermi velocity", "method": {"name": "r²SCAN", "program": "The DFT code and BoltzTraP2 26.3.1", "known_error": "In our tests on 28 metals, its plasma frequencies missed the measured ones by 13% in the median and were mostly too high, most of all in the magnets Fe and FeSn, at 1.7 and 2.6 times the measured."}, "notes": ["BoltzTraP2 interpolated the bands from 120 irreducible k-points. The sums over the Fermi surface are at 300 K, without spin–orbit coupling. The plasma frequency is Drude's, unscreened. All electrons are taken to have one mean free path λ, which isn't calculated. Correlations that make electrons heavier are left out."], "values": {"plasma_frequency_eV": 5.62, "rms_fermi_velocity_1e5_m_per_s": 7.93, "resistivity_times_mean_free_path_1e-16_ohm_m2": 12.4}, "structure": {"cell": {"a": 6.18}, "sites": [["Cu", "8c", 0.25, 0.25, 0.25], ["Zr", "4a", 0, 0, 0], ["Ga", "4b", 0.5, 0.5, 0.5]], "relaxed_in": "r²SCAN", "starting_structure": "a calculated one from the Alexandria database"}, "ground_state": {"method": "r²SCAN", "program": "dft", "energy_above_hull_meV_per_atom": 61, "magnetic_order": "none"}, "notes_on_the_results": {"notes": ["On their own k-mesh, these sums have 0.28 states per eV and atom at the Fermi level.", "The remaining notes are on the crystal's structure and ground state.", "Another structure of this formula, one from Alexandria in space group P6_3/mmc, lies 40 meV per atom below the crystal."]}, "run_times": {"this_property": ["r²SCAN single point with band energies, 3 runs (4 atoms, 9×9×9 k-mesh): from 5 s (bands at 56 k-points) to 10 s (bands at 320 k-points) on 4 vCPUs, summing to 20 s.", "BoltzTraP2, band interpolation and Boltzmann transport, 2 runs (4 atoms, 1 band): 5 s (56 irreducible k-points) and 5 s (120 irreducible k-points) on 4 vCPUs (Intel Xeon).", "Together these used 2.0 vCPU-minutes."]}}